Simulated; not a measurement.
{"formula": "Ni0.75Fe0.25MoO4", "space_group": "P2/c", "property": "random alloy", "of": {"alloy": "Ni1-xFexMoO4", "x": 0.25}, "method": {"name": "r²SCAN+U (U = 2.4 eV on Ni, 2.5 eV on Fe and 2.7 eV on Mo) on a special quasirandom cell of 96 atoms, at 0 K and without the entropy of mixing; the gap is HSE06's without spin–orbit coupling, from that cell's highest filled level to its lowest empty one", "program": "The DFT code, and icet 4.0 for the arrangement", "known_error": "In our tests on 44 magnetic insulators of 3d metals, HSE06 missed the measured gap, mostly an edge of absorption, by 0.7 eV on average, and was usually too wide."}, "notes": ["The gap is that of one small arrangement, whose outermost levels may lie on a few atoms, so it can differ in a larger cell.", "In our tests two codes' mixing energies differed by up to 1.3 meV per atom, which here would be 0.04 eV in the interaction parameter.", "r²SCAN+U can choose the wrong magnetic order for an end member, or give one to a crystal that really has none.", "The cell holds only 4 Fe atoms, so it is a rough stand-in for a random alloy.", "The distances are means over each shared site's 6 nearest atoms.", "The formation energy is relative to Ni's fitted energy, Fe's fitted energy, Mo's fitted energy and O₂'s fitted energy."], "values": {"band_gap_eV": 1.47, "mixing_energy_meV_per_atom": 0.8, "interaction_parameter_eV_per_shared_site": 0.027, "formation_energy_eV_per_atom": -1.769, "net_spin_moment_μB_per_atom": 0.0, "mean_sizes_of_spin_moments_in_atomic_spheres_μB": {"Ni": 1.69, "Fe": 3.39}, "density_g_per_cm3": 5.62, "volume_Å3_per_atom": 10.73, "volume_above_vegards_law_percent": -0.2, "mean_nearest_neighbour_distances_Å": {"Ni–O": 2.06, "Fe–O": 2.1}}, "structure": {"cell": {"a": 4.632, "b": 5.696, "c": 4.883, "beta": 90.75}, "sites": [[{"Ni": 0.75, "Fe": 0.25}, "2e", 0, 0.1645, 0.25], ["Mo", "2f", 0.5, 0.6863, 0.25], ["O", "4g", 0.2433, 0.1221, 0.9035], ["O", "4g", 0.281, 0.3927, 0.4347]], "relaxed_in": "r²SCAN+U", "starting_structure": "one between the relaxed NiMoO4 and FeMoO4, both begun in the structure of NiMoO4, which is a calculated one from the Materials Project"}, "ground_state": {"method": "r²SCAN+U", "program": "dft", "energy_above_hull_meV_per_atom": 3}, "notes_on_the_results": {"notes": ["The cell's spins were started in the antiferromagnetic order that was found for NiMoO4, with its ions' orbitals filled as in the end members. No other start was tried, so a lower state may exist, and a real alloy's spins may be disordered. The mixing energy is taken from each end member's own lowest state, which for FeMoO4 is antiferromagnetic.", "The structure is the supercell's average, in NiMoO4's symmetry, and the atoms lie up to 0.06 Å from its sites. A learned potential took the relaxation's first steps, and DFT finished it."]}, "run_times": {"this_property": ["r²SCAN+U single point, 14 runs: from 7 s (12 atoms, 72 k-points, light settings) to 2.0 min (24 atoms, 150 k-points, spin-polarised) on 4 vCPUs, summing to 5.0 min.", "r²SCAN+U single point, 7 runs (spin-polarised): from 7 s (24 atoms, 45 k-points, light settings) to 14 s (12 atoms, 300 k-points) on 16 vCPUs, summing to 65 s.", "r²SCAN+U relaxation (12 atoms, 72 k-points, spin-polarised, 7 steps): 22 s on 4 vCPUs (Intel Xeon 6975P-C).", "r²SCAN+U single point with band energies, 2 runs (24 atoms, 150 k-points, spin-polarised): 24 s (bands at 91 k-points) and 65 s (bands at 50 k-points) on 16 vCPUs.", "r²SCAN+U single point with band energies (24 atoms, 150 k-points, bands at 30 k-points, spin-polarised): 4 s on one H100 GPU.", "The learned potential PET-OMat, first guess at the structure, which DFT may not use (12 atoms): 8 s on 4 vCPUs (AMD EPYC).", "r²SCAN+U single point, 17 runs: from 7 s (12 atoms, 72 k-points, light settings) to 24 s (24 atoms, 32 k-points, spin-polarised, light settings) on 4 vCPUs (AMD EPYC), summing to 4.7 min.", "r²SCAN+U single point, 7 runs (spin-polarised): from 11 s (12 atoms, 300 k-points) to 21 s (24 atoms, 150 k-points) on 16 vCPUs (AMD EPYC), summing to 1.8 min.", "r²SCAN+U single point (96 atoms, 4×4×4 k-mesh, spin-polarised): 12 min on 32 vCPUs (AMD EPYC).", "r²SCAN+U search for the lowest filling of the orbitals, 2 runs (spin-polarised, light settings): 19 s (24 atoms, 12 k-points) and 2.7 min (12 atoms, 3×3×3 k-mesh) on 4 vCPUs (AMD EPYC).", "r²SCAN+U relaxation, 2 runs (spin-polarised): 12 s (12 atoms, 72 k-points, 7 steps) and 4.6 min (96 atoms, 12 k-points, 3 steps) on 16 vCPUs (AMD EPYC).", "r²SCAN+U single point with band energies, 3 runs (24 atoms, 150 k-points, spin-polarised): from 20 s (bands at 15 k-points) to 48 s (bands at 95 k-points) on 16 vCPUs (AMD EPYC), summing to 95 s.", "r²SCAN+U single point with band energies, 2 runs (96 atoms, 4×4×4 k-mesh, spin-polarised): 12 min (bands at 23 k-points) and 12 min (bands at 36 k-points) on 32 vCPUs (AMD EPYC).", "The learned potential PET-OMat, relaxations of the shaken end members, with the choice of their supercell (96 atoms): 39 s on 4 vCPUs (Intel Xeon).", "icet and the learned potential PET-OMat, search for a special quasirandom structure, and its relaxation to start DFT from (96 atoms): 35 s on 4 vCPUs (Intel Xeon).", "r²SCAN+U relaxation, unconverged (96 atoms, 12 k-points, spin-polarised, 6 steps): 22 min on 16 vCPUs (AMD EPYC).", "HSE06 single point with band energies, 2 runs (96 atoms, 8 k-points, bands at 1 k-point, spin-polarised): 6.3 to 7.0 min each on 32 vCPUs (AMD EPYC).", "PBEsol+U single point, 2 runs (96 atoms, 8 k-points, spin-polarised): 63 to 99 s each on 16 vCPUs (AMD EPYC).", "PBEsol+U search for the lowest filling of the orbitals (96 atoms, 8 k-points, spin-polarised, light settings): 21 min on 32 vCPUs (Intel Xeon).", "Together these used 48 vCPU-hours and 4 s of an H100.", "Its runs, timed or not, include those on its pure end members."]}}